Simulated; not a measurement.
{"formula": "LaNi2In2", "space_group": "C2/m", "property": "electric field gradients and quadrupole couplings", "method": {"name": "r²SCAN", "program": "our DFT code", "known_error": "In our tests on 74 crystals, 83 quadrupole couplings of various elements lay typically 10% from the measured ones, and within 25% four times in five, though small ones can be far off."}, "notes": ["The gradients are for atoms at rest. Vzz is the tensor's principal value of largest size. A coupling is the size of eQVzz/h, for the isotope's tabulated quadrupole moment Q (Stone, IAEA, INDC(NDS)-0833, 2021).", "Spin–orbit coupling is left out, which can move the gradients at and beside In. In our tests it moved some heavy elements' by next to nothing, and Bi's in Bi₂Se₃ by over half.", "The gradient at Ni is less sure than the known error says. In our repeats of gradients over 0.3 × 10²¹ V/m² that passed our other checks, our DFT code's and VASP's sizes differed by over a quarter at 17 of 48 sites of Ni and 12 of 44 of Ir, against 4% of all others."], "caution": "Some of these results are doubtful; see the notes after them.", "values": {"sites": {"La": {"Vzz_1e21_V_per_m2": 10.5, "asymmetry": 0.33, "isotope": "139La", "quadrupole_coupling_size_MHz": 52.3, "highest_NQR_line_MHz": 11.1}, "Ni": {"Vzz_1e21_V_per_m2": 7.29, "asymmetry": 0.46, "isotope": "61Ni", "quadrupole_coupling_size_MHz": 28.5, "highest_NQR_line_MHz": 14.8}, "In": {"Vzz_1e21_V_per_m2": -11.6, "asymmetry": 0.46, "Vzz_axis": "towards a neighbouring Ni", "isotope": "115In", "quadrupole_coupling_size_MHz": 217, "highest_NQR_line_MHz": 35.6}}}, "structure": {"cell": {"a": 9.748, "b": 4.313, "c": 5.02, "beta": 103.21}, "sites": [["La", "2a", 0, 0, 0], ["Ni", "4i", 0.2585, 0, 0.8759], ["In", "4i", 0.3436, 0, 0.4134]], "relaxed_in": "r²SCAN", "starting_structure": "a calculated one from the Alexandria database"}, "ground_state": {"method": "r²SCAN", "program": "our DFT code", "energy_above_hull_meV_per_atom": 0, "magnetic_order": "none"}, "notes_on_the_results": {"notes": ["By Löwdin's projections, In's p orbital along the axis of Vzz holds 0.88 electrons, and the two across it 0.74 each on average. These counts move charge from anions to cations, so they compare only between sites with like neighbours, and to about 0.03 electron. In our tests an imbalance of under 0.2 electron followed the gradient poorly.", "At La and Ni, a coarser mesh of k-points may change the gradient by up to a quarter, or by 0.04 × 10²¹ V/m² where it is small."]}, "run_times": {"this_property": ["Our DFT code, r²SCAN single point with electric field gradients, 2 runs (5 atoms): 12 s (2,058 k-points) and 35 s (4,374 k-points) on 16 vCPUs (AMD EPYC).", "Our DFT code, r²SCAN single point (5 atoms, 960 k-points): 40 s on 4 vCPUs (AMD EPYC).", "Together these used 15 vCPU-minutes."]}}